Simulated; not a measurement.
{"formula": "MgAl2O4", "space_group": "Fd-3m", "property": "a dopant's or impurity's charge states, levels and formation energy", "of": {"defect": "Ga on Mg's site"}, "series": ["Guests on Mg's site in MgAl2O4 (Fd-3m)", "Ga on Mg's site in different crystals"], "results": {"r²SCAN": {"method": {"name": "r²SCAN supercell at one k-point, searched from several starting structures in PBEsol, corrected for its size, and set against HSE06's band edges, with the energies of the states that are stable or nearly so from a larger supercell of 182 atoms", "program": "VASP 6.6.1 for the supercells and the alignment of the band edges, and our DFT code for the host's permittivities, gap in HSE06 and competing phases, with our own scripts for the search, the relaxations and the size correction", "known_error": "As it's run here, 16 levels of single donors were 0.12 eV from measured ones on average, or 39% of their mean depth. It gave no value for 4 more, which may be the harder ones. The tests of the method as it's run here weren't blind: the calculation, and our rules for which values count, were refined after results on those cases had been seen, though nothing was fitted to them. With earlier builds and no larger supercell, a blind test missed our pass mark on 20 donors, whose depths were 0.15 eV from measured ones on average (75% of the mean depth). Formation energies were checked only for 8 interstitial 3d metals in Si, and were 0.43 eV (16%) from measured ones on average, and mostly too low.", "formation_energies": "They are VASP's, all lowered by 0.16 eV, which is our DFT code's difference from it on single points at a charge of +1, each with its own elements. That is because VASP's PAW files here are lighter."}, "values": {"host_band_gap_in_HSE06_eV": 7.18, "stable_charges": [1, 0], "further_charges_may_be_stable": true, "transition_levels": [{"charges": "+1/0", "above_valence_band_eV": null, "below_conduction_band_eV": null}], "formation_energy_with_fermi_level_at_valence_band_top_eV": {"+1": -4.32, "0": null, "-1": 8.74}, "formation_energy_with_fermi_level_in_mid_gap_eV": -0.73, "growth_for_these_energies": {"favours_the_defect": "most", "chemical_potentials_from_elements_at_0_K_eV": {"Ga": 0.0, "Mg": -2.66}, "in_equilibrium_with": ["elemental Ga", "solid MgGaAlO₄ from OQMD", "solid Al₂O₃ from the Materials Project"]}, "unpaired_electrons": {"+1": 0, "0": 1}}, "bader_charges": {"method": "Bader's partition of r²SCAN's density in our DFT code, on VASP's structures and spins, in units of e. They are usually much smaller than formal charges.", "by_the_cell's_charge": {"+1": {"guest": 1.96, "atom_that_it_replaces": 1.75, "nearest_neighbours": [{"element": "O", "count": 4, "mean_charge": -1.59, "in_the_perfect_crystal": -1.73}]}}}, "second_code": {"method": "Our DFT code repeated the stable states in r²SCAN as single points on VASP's structures and spins, with its own PAW files and its own energies of the elements. It then searched each for a lower electronic state, with the spin free and the atoms held. The structures, the band edges, any change in a larger supercell and any hydrogen-like estimate are taken from the first calculation, so those aren't checked. For a localised carrier only the closed shell at its structure was repeated, since its energy is taken from that.", "formation_energy_from_the_elements_in_mid_gap": {"VASP_eV": 2.09, "dft_eV": 1.93, "difference_as_percent": -7.6}, "search_by_charge": {"+1": "It found no state more than 0.05 eV lower."}}}, "HSE06": {"method": {"name": "HSE06 supercell at one k-point, with the atoms relaxed from where r²SCAN left them after a search in PBEsol, and corrected for its size, with r²SCAN's changes of energy in a larger supercell of 182 atoms", "program": "Our DFT code, after the semilocal runs in VASP 6.6.1, with our own scripts for the search, the relaxations and the size correction", "known_error": "As it's run here, 19 levels of single donors were 0.10 eV from measured ones on average, or 32% of their mean depth. It gave no value for 1 more, which may be the harder ones. The tests of the method as it's run here weren't blind: the calculation, and our rules for which values count, were refined after results on those cases had been seen, though nothing was fitted to them. With an earlier build of VASP, no larger supercell and the atoms held, a blind test missed our pass mark on 20 donors, whose depths were 0.13 eV from measured ones on average (59% of the mean depth)."}, "values": {"host_band_gap_eV": 7.18, "stable_charges": [1, 0, -1], "further_charges_may_be_stable": true, "transition_levels": [{"charges": "+1/0", "above_valence_band_eV": 6.51, "below_conduction_band_eV": 0.67}, {"charges": "0/-1", "above_valence_band_eV": 6.52, "below_conduction_band_eV": 0.66}], "capture_of_a_carrier": {"charge_before": 0, "captures": "hole", "zero_phonon_line_eV": 6.51, "relaxation_energy_eV": 1.6, "mean_phonon_energy_meV": 81, "huang_rhys_factor": 19.7, "classical_barrier_to_nonradiative_capture_eV": 3.76, "emission_peak_if_radiative_eV": 4.91, "emission_width_at_300_K_eV": 0.89}}}, "DD-RSH-CAM": {"method": {"name": "DD-RSH-CAM supercell at one k-point, with the atoms relaxed from where r²SCAN left them after a search in PBEsol, and corrected for its size, with r²SCAN's changes of energy in a larger supercell of 182 atoms", "program": "Our DFT code, after the semilocal runs in VASP 6.6.1, with our own scripts for the search, the relaxations and the size correction", "known_error": "As it's run here, 20 levels of single donors were 0.15 eV from measured ones on average, or 50% of their mean depth, and mostly too deep. The tests of the method as it's run here weren't blind: the calculation, and our rules for which values count, were refined after results on those cases had been seen, though nothing was fitted to them. With an earlier build of VASP, no larger supercell and the atoms held, a blind test missed our pass mark on 17 donors, whose depths were 0.19 eV from measured ones on average (79% of the mean depth)."}, "values": {"host_band_gap_eV": 9.23, "stable_charges": [1, -1], "further_charges_may_be_stable": true, "transition_levels": [{"charges": "+1/-1", "above_valence_band_eV": 8.04, "below_conduction_band_eV": 1.19}]}}}, "agreement": "The functionals r²SCAN, HSE06 and DD-RSH-CAM agree that this defect can turn positive (a donor level), but not on whether it can also turn negative (an acceptor level): in r²SCAN it is stable at a charge of +1 and 0; in HSE06 at +1, 0 and −1; in DD-RSH-CAM at +1 and −1. A level counts here however deep it is, and needn't dope the crystal. Further charges may be stable in each. No level has a value in two of them. Levels that aren't settled in r²SCAN are left out of this comparison, and may differ more. These results aren't independent: the hybrids start from r²SCAN's structures and spins, or from each other's, and try no other charge, and r²SCAN takes HSE06's band edges.", "formation_energy_from_the_elements_in_mid_gap": {"about": "The guest comes from its element at 0 K, and any atom that it replaces returns to its own, so no compound limits their chemical potentials. The Fermi level is in the middle of HSE06's gap, and each method has its own lowest charge there. The elements have r²SCAN's structures and magnetic orders in each method, but for weak moments and moves worth under 0.05 eV, and any change that r²SCAN found in a larger supercell is added in each. Unless it's noted otherwise, the r²SCAN and rev-vdW-DF2 values are VASP's, shifted by our DFT code's difference from it on single points in r²SCAN. The HSE06 value comes from the same code and supercells as its levels, with no dispersion forces. The rev-vdW-DF2 value comes from single points in VASP on r²SCAN's structures and spins, at each charge within 0.5 eV of the lowest in r²SCAN. HSE06's and rev-vdW-DF2's formation energies haven't been checked against measurements.", "r²SCAN": {"program": "VASP, shifted towards our DFT code", "charge": 1, "energy_eV": 1.93}, "HSE06": {"program": "our DFT code", "charge": 1, "energy_eV": 1.89, "by_charge_with_fermi_level_at_valence_band_top_eV": {"+1": -1.71, "0": 4.8, "−1": 11.32}}, "rev-vdW-DF2": {"program": "VASP, shifted towards our DFT code", "charge": 1, "energy_eV": 1.96}, "agreement": {"on_the_sign": "they agree", "spread_eV": 0.07, "spread_as_percent_of_the_mean_size": 4}}, "explaining_quantities": {"about": "These are for the first supercell, and the charges that came out stable, except those whose energy is only an estimate. Each functional relaxes from the last one's structure, and stops once it's predicted to gain under 8 meV more (16 in r²SCAN, after its first step), so distances may be a few hundredths of an Å off its own minimum, or still the last one's. One k-point can split bonds that should be equal, by as much as 6% for a soft centre in a narrow gap, and so a splitting of that size doesn't show a real distortion. A guest's move off its site may be false too. Orbitals are Kohn–Sham ones at the supercell's one k-point, which misses the band edges, and count from that functional's own valence-band top with no correction for the cell's charge, so they aren't transition levels. The nearest atoms needn't all be bonded.", "host_band_edges_on_r²SCAN's_structure_with_the_mean_potentials_aligned": {"r²SCAN": {"valence_band_top_eV": 0.0, "conduction_band_bottom_eV": 6.2}, "HSE06": {"valence_band_top_eV": -0.86, "conduction_band_bottom_eV": 6.32}}, "host_static_permittivity_in_r²SCAN_principal_values": [8.0, 8.0, 8.0], "r²SCAN": {"moments_and_shares": "within VASP's atomic spheres", "nearest_atoms_of_the_replaced_atom_Å": {"O": [1.94, 1.94, 1.94, 1.94]}, "by_charge": {"+1": {"nearest_atoms_Å": {"O": [1.86, 1.86, 1.86, 1.86]}, "guest_off_its_site_Å": 0.0, "largest_move_of_a_host_atom_Å": 0.08, "the_cell's_moment_μB": 0, "highest_filled_orbital": {"eV": -0.05, "percent_on_the_guest": 0}, "lowest_empty_orbital": {"eV": 6.33, "percent_on_the_guest": 27}}, "0": {"is_settled": false, "nearest_atoms_Å": {"O": [2.01, 2.01, 2.01, 2.01]}, "guest_off_its_site_Å": 0.0, "largest_move_of_a_host_atom_Å": 0.07, "percent_of_the_trapped_carrier_on_the_guest": 43}}}, "HSE06": {"moments_and_shares": "Hirshfeld's and Voronoi's, in our DFT code", "nearest_atoms_of_the_replaced_atom_Å": {"O": [1.94, 1.94, 1.94, 1.94]}, "by_charge": {"+1": {"no_atom_moved_in_this_functional": true, "nearest_atoms_Å": {"O": [1.86, 1.86, 1.86, 1.86]}, "guest_off_its_site_Å": 0.0, "largest_move_of_a_host_atom_Å": 0.08, "the_cell's_moment_μB": 0, "highest_filled_orbital": {"eV": -0.05, "percent_on_the_guest": 0}, "lowest_empty_orbital": {"eV": 7.48, "percent_on_the_guest": 17}}, "0": {"nearest_atoms_Å": {"O": [2.0, 2.0, 2.0, 2.0]}, "guest_off_its_site_Å": 0.0, "largest_move_of_a_host_atom_Å": 0.06, "the_cell's_moment_μB": 1, "moment_on_the_guest_μB": 0.36, "highest_filled_orbital": {"eV": 5.63, "percent_on_the_guest": 37}, "lowest_empty_orbital": {"eV": 7.21, "percent_on_the_guest": 30}}, "-1": {"nearest_atoms_Å": {"O": [2.14, 2.13, 2.14, 2.14]}, "guest_off_its_site_Å": 0.01, "largest_move_of_a_host_atom_Å": 0.2, "the_cell's_moment_μB": 0, "highest_filled_orbital": {"eV": 5.44, "percent_on_the_guest": 41}, "lowest_empty_orbital": {"eV": 8.12, "percent_on_the_guest": 3}}}}, "DD-RSH-CAM": {"moments_and_shares": "Hirshfeld's and Voronoi's, in our DFT code", "nearest_atoms_of_the_replaced_atom_Å": {"O": [1.95, 1.95, 1.95, 1.95]}, "by_charge": {"+1": {"nearest_atoms_Å": {"O": [1.85, 1.86, 1.86, 1.86]}, "guest_off_its_site_Å": 0.0, "largest_move_of_a_host_atom_Å": 0.09, "the_cell's_moment_μB": 0, "highest_filled_orbital": {"eV": -0.06, "percent_on_the_guest": 0}, "lowest_empty_orbital": {"eV": 9.73, "percent_on_the_guest": 11}}, "-1": {"nearest_atoms_Å": {"O": [2.15, 2.15, 2.15, 2.16]}, "guest_off_its_site_Å": 0.01, "largest_move_of_a_host_atom_Å": 0.21, "the_cell's_moment_μB": 0, "highest_filled_orbital": {"eV": 6.02, "percent_on_the_guest": 44}, "lowest_empty_orbital": {"eV": 10.23, "percent_on_the_guest": 3}}}}}, "structure": {"host": {"relaxed_in": "r²SCAN", "relaxed_by": "our DFT code", "origin_choice": 2, "cell": {"a": 8.085}, "sites": [["Mg", "8a", 0.125, 0.125, 0.125], ["Al", "16d", 0.5, 0.5, 0.5], ["O", "32e", 0.2636, 0.2636, 0.2636]], "starting_structure": "a measured one from the Crystallography Open Database"}, "defect_in_r²SCAN": {"supercell_vectors_Å": [[-8.085, -4.042, 4.042], [-4.042, 4.042, 8.085], [-4.042, 8.085, -4.042]], "the_16_nearest_atoms_from_the_guest_by_charge_Å": {"+1": [["O", -1.08, 1.07, -1.07], ["O", 1.07, -1.08, -1.07], ["O", 1.08, 1.07, 1.08], ["O", -1.07, -1.08, 1.07], ["Al", -1.0, 1.0, -3.05], ["Al", -3.05, 1.0, -1.0], ["Al", -1.0, 3.05, -1.0], ["Al", 1.0, 3.05, 1.0], ["Al", 1.0, -1.01, -3.05], ["Al", -3.05, -1.01, 1.0], ["Al", 3.06, 1.0, 1.0], ["Al", 3.05, -1.0, -1.0], ["Al", -1.0, -1.0, 3.06], ["Al", 1.0, 1.0, 3.06], ["Al", 1.0, -3.06, -1.0], ["Al", -1.0, -3.06, 1.0]], "0, not settled": [["O", 1.16, 1.17, 1.16], ["O", -1.17, -1.16, 1.16], ["O", 1.16, -1.16, -1.17], ["O", -1.16, 1.16, -1.16], ["Al", 3.05, 1.02, 1.01], ["Al", 1.01, 1.02, 3.05], ["Al", 3.05, -1.02, -1.02], ["Al", -1.02, -1.02, 3.05], ["Al", -1.02, -3.05, 1.02], ["Al", 1.02, -3.05, -1.02], ["Al", -1.02, 1.02, -3.06], ["Al", -3.06, 1.02, -1.02], ["Al", 1.01, 3.06, 1.01], ["Al", 1.02, -1.02, -3.06], ["Al", -1.02, 3.06, -1.02], ["Al", -3.06, -1.02, 1.02]]}}}, "notes": {"on all the methods": ["Charges from +1 to −1 were calculated, in a supercell of 84 atoms whose images lie 9.9 Å apart. There, at one mean-value k-point, away from Γ, VASP relaxed 18 defect structures with PBEsol, and then, with r²SCAN, the best at each charge that the defect held. A relaxation stops, often at its first step in the second functional, once it is predicted to gain under 4 meV more in the first or 8 meV in the second (16 after its first step), and that gain is counted. One that runs out of steps may have up to 50 meV left. The size correction (after Kumagai and Oba) uses a static permittivity of 8.0. Of the structures in PBEsol, 8 began from random distortions, at charges of +1 and −1. Where PBEsol left other forms near the best there, the lowest few were relaxed in r²SCAN too. That stage found no clearly lower state that is counted.", "Only the nearest neighbours are listed, so longer bonds may be left out.", "Every value leaves out spin–orbit coupling, which in r²SCAN hardly changes the host's gap.", "The host was relaxed with its symmetry kept. On a coarser k-mesh that both codes took, VASP's gap with the supercell's PAW files differs from our DFT code's in HSE06 by −0.018 eV (−0.3%), and in DD-RSH-CAM by −0.079 eV (−0.9%). The conduction-band bottom is set by our DFT code's gap, so depths below it from VASP's cells would change by as much against VASP's own.", "DD-RSH-CAM's share of exact exchange comes from the electronic permittivity in r²SCAN, and wasn't made self-consistent. Fitted to the screening in the random-phase approximation on r²SCAN's bands, its inverse range is 1.50 Å⁻¹.", "The search can still miss a lower structure. In 91 settled defects of a random sample, twelve further random starting structures at each charge that they held lowered the least energy at some Fermi level by over 0.1 eV in 11, in r²SCAN's first supercell. The median of those falls was 0.4 eV (17% of the gap), and the largest 1.9 eV. Counting unstable charges too, 27 of 424 states fell by over 0.1 eV. This record's values include no such further random structures.", "To scale any error here, 0.1 eV is 1.4% of this crystal's gap in HSE06. The tests and other runs of ours that the methods' notes cite mostly used earlier builds of the programs."], "on r²SCAN": ["Aligned by the mean electrostatic potential, HSE06's valence-band top lies 0.86 eV below r²SCAN's, and its conduction-band bottom 0.11 eV above r²SCAN's, whose gap is 6.20 eV with the supercell's settings. Unless it is said below, a deep level stays put while those edges move, so its depth changes by that edge's shift.", "With r²SCAN, VASP also relaxed the states that are stable or nearly so in a larger supercell, of 182 atoms whose images lie 12.8 Å apart, and corrected them likewise. That changed their energies by 0.00 eV at +1 and 0.00 eV at 0 with the electron trapped. The results include those changes, while the structures and the relaxation that follows a capture are the first cell's. Any other charge takes the change of the nearest one that was repeated without a trapped carrier. Counting from the valence-band top, the first cell alone gave (+1/0) at 5.43 eV. Not all of that is settled.", "It isn't known whether the defect can turn negative.", "At a charge of +1, it has 4 O at 1.86 Å, where Mg had 4 O at 1.94 Å. At a charge of 0 the defect has the localised electron. 43% of its orbital is on one Ga, with 47% in all on four O nearby. The Ga's 4 bonds to O, of 1.86 Å, lengthen by 0.15 Å.", "The following capture's numbers are only for information, and aren't settled, since the energy of one of its two charges isn't. At a charge of 0 the defect can capture a hole from the valence-band top, which frees 5.44 eV. The atoms then move, by 1.5 amu^½ Å in mass-weighted distance, and give 1.68 eV to phonons, so the emission peaks at 3.76 eV. Of that relaxation, 0.47 eV is the correction for the cell's size, mostly for the ions' polarisation beyond it. The motion and its forces are only those within the cell. By the forces that set off that motion, the phonons' mean energy is 81 meV, and so the Huang–Rhys factor is 21. That makes the band 0.87 eV wide at half its height in the cold, and 0.90 eV at 300 K. The two states' parabolas cross 2.1 eV up, which is the classical barrier to capture without light. Any error in HSE06's gap passes into these energies.", "At a charge of 0 the electron is loosely trapped. In our tests such ones came out up to 1.1 eV deeper than in HSE06, so that charge's energy and levels aren't settled.", "These numbers aren't settled, and are only for information. With the Fermi level at the valence-band top, the formation energy came out at 1.12 eV at a charge of 0. A localised carrier's energy is from an orbital of the distorted cell without it, and moves with its band edge from r²SCAN to HSE06. Counted from the valence-band top, the runs put the level (+1/0) at 5.44 eV.", "O₂ is taken as no richer than at 1000 K and 1 bar, and all else is at 0 K. With the Fermi level less than 4.32 eV above the valence-band top its energy is below zero, so it would form until it had pushed the Fermi level back.", "HSE06 often makes so wide a gap too narrow, by a few tenths of an eV or, in the widest, by over 2 eV, so levels may lie further from one edge or both than is given, and one just inside the true gap may be missed. The edges' error also passes into the formation energies of charged states, and of those with a shallow or localised carrier.", "The chemical potentials rest on energies at 0 K in r²SCAN, by our DFT code, of the elements, the host and any competing phases, each relaxed within its symmetry and searched for lower magnetic states in small cells. Those phases were picked from lists of known and predicted crystals by earlier calculations and learned potentials' estimates, so one may have been missed. Unmeasured cells that seem to be only the host with a little of the guest weren't counted.", "The potentials depend on a compound of which our lists have no measured structure. If it isn't really so stable, the defect would usually cost less."], "on HSE06": ["Our DFT code then relaxed the perfect cell and four of the defect's structures in HSE06, on the same lattice. The perfect cell's atoms hardly moved. The valence-band top and the gap of 7.18 eV are HSE06's by our DFT code for the crystal's own cell, whose atoms were relaxed likewise, but on a k-mesh and with its symmetry kept. That hardly changed the gap.", "At each structure's end our DFT code searched for a lower electronic state, with the net spin free. The atoms were held in that search, so it can miss a state that is lower only once they have moved. For the states that count it found none more than 0.03 eV lower.", "With r²SCAN, VASP also relaxed the states that are stable or nearly so in a larger supercell, of 182 atoms whose images lie 12.8 Å apart, and corrected them likewise. That changed their energies by 0.00 eV at +1 and 0.00 eV at 0. HSE06 wasn't run in that cell, and its energies at those charges are given the same changes. Any other charge takes the change of the nearest one that was repeated without a trapped carrier. Where its own electron is spread and not trapped, that state takes the change of the one without it.", "As the Fermi level rises through the gap, the defect's charge goes from +1 to 0, then −1. (+1/0) lies 6.51 eV above the valence-band top and 0.67 eV below the conduction-band bottom. (0/−1) lies 6.52 eV above the valence-band top and 0.66 eV below the conduction-band bottom.", "Counting from the valence-band top, the study from r²SCAN's energies, in the same gap, has (+1/0) at 5.44 eV. That study's energy at a charge of 0 isn't plain r²SCAN's, whose self-interaction tends to spread a carrier. The trapped electron's energy is taken from its orbital, as calculated in the same structure without that carrier. Not all of that study's levels are settled.", "At a charge of +1, it has 4 O at 1.86 Å, where Mg had 4 O at 1.94 Å. At a charge of 0, with one unpaired electron and 36% of the atoms' spin on one Ga, it has 4 O at 2.00 Å, where Mg had 4 O at 1.94 Å. At a charge of −1, it has 4 O at 2.14 Å, where Mg had 4 O at 1.94 Å.", "The defect's own relaxation in HSE06 gained 0.00 eV at +1, 0.01 eV at 0 and 0.00 eV at −1. With self-interaction taken out, the study in r²SCAN traps an electron 1.74 eV from the conduction-band bottom, at a charge of 0. Methods can differ by half an eV or more on such a carrier, even on one structure.", "At a charge of 0 the defect can capture a hole from the valence-band top, which frees 6.51 eV. The atoms then move, by 1.4 amu^½ Å in mass-weighted distance, and give 1.60 eV to phonons, so the emission peaks at 4.91 eV. Of that relaxation, 0.47 eV is the correction for the cell's size, mostly for the ions' polarisation beyond it. The motion and its forces are only those within the cell. By the forces that set off that motion, the phonons' mean energy is 81 meV, and so the Huang–Rhys factor is 20. That makes the band 0.85 eV wide at half its height in the cold, and 0.89 eV at 300 K. The two states' parabolas cross 3.8 eV up, which is the classical barrier to capture without light. Any error in HSE06's gap passes into these energies. Stiff modes rule the phonons' mean energy, so the Huang–Rhys factor is a lower bound. This hybrid's light, as it's calculated here, wasn't checked against measurement.", "No starting structure put a second electron into the first one's distortion, so a state with two may lie lower than any here, which would deepen its level or add one.", "The charge 0 is stable by only 0.01 eV, which is within this method's error, so it may not be stable at all. HSE06 often makes so wide a gap too narrow, by a few tenths of an eV or, in the widest, by over 2 eV, so levels may lie further from one edge or both than is given, and one just inside the true gap may be missed."], "on DD-RSH-CAM": ["Our DFT code then relaxed the perfect cell and four of the defect's structures in DD-RSH-CAM, on the same lattice. The perfect cell's atoms moved by up to 0.01 Å, which gained 0.05 eV, and the defect's structures were given the same moves beforehand. The valence-band top and the gap of 9.24 eV are DD-RSH-CAM's by our DFT code for the crystal's own cell, whose atoms were relaxed likewise, but on a k-mesh and with its symmetry kept. That narrowed the gap by 0.02 eV. DD-RSH-CAM's share of exact exchange falls from 100% at short range to 34% at long range, which is the inverse of the crystal's electronic permittivity, and is half way between at 0.3 Å.", "At each structure's end our DFT code searched for a lower electronic state, with the net spin free. The atoms were held in that search, so it can miss a state that is lower only once they have moved. For the states that count it found none more than 0.03 eV lower.", "With r²SCAN, VASP also relaxed the states that are stable or nearly so in a larger supercell, of 182 atoms whose images lie 12.8 Å apart, and corrected them likewise. That changed their energies by 0.00 eV at +1 and 0.00 eV at 0. DD-RSH-CAM wasn't run in that cell, and its energies at those charges are given the same changes. Any other charge takes the change of the nearest one that was repeated without a trapped carrier. Where its own electron is spread and not trapped, that state takes the change of the one without it.", "As the Fermi level rises through the gap, the defect's charge goes from +1 to −1. (+1/−1) lies 8.04 eV above the valence-band top and 1.19 eV below the conduction-band bottom. It takes more than one electron at once, but there the charge 0 lies 0.06 eV higher, so near that a negative U isn't shown.", "Counting from the valence-band top, the study from r²SCAN's energies, in HSE06's gap of 7.2 eV, has (+1/0) at 5.44 eV. That puts (+1/0) 1.74 eV below HSE06's conduction-band bottom. That study's energy at a charge of 0 isn't plain r²SCAN's, whose self-interaction tends to spread a carrier. The trapped electron's energy is taken from its orbital, as calculated in the same structure without that carrier. Not all of that study's levels are settled.", "At a charge of +1, it has 4 O at 1.86 Å, where Mg had 4 O at 1.95 Å. At a charge of −1, it has 4 O at 2.15 Å, where Mg had 4 O at 1.95 Å.", "The defect's own relaxation in DD-RSH-CAM gained 0.01 eV at +1, 0.01 eV at 0 and 0.01 eV at −1. With self-interaction taken out, the study in r²SCAN traps an electron 1.74 eV from the conduction-band bottom, at a charge of 0. Methods can differ by half an eV or more on such a carrier, even on one structure.", "The following capture's numbers are only for information, and aren't settled, since one of its two states isn't counted as stable. At a charge of −1 the defect can capture a hole from the valence-band top, which frees 7.99 eV. The atoms then move, by 1.6 amu^½ Å in mass-weighted distance, and give 1.47 eV to phonons, so the emission peaks at 6.52 eV. Of that relaxation, 0.46 eV is the correction for the cell's size, mostly for the ions' polarisation beyond it. The motion and its forces are only those within the cell. By the forces that set off that motion, the phonons' mean energy is 79 meV, and so the Huang–Rhys factor is 19. That makes the band 0.80 eV wide at half its height in the cold, and 0.84 eV at 300 K. The two states' parabolas cross 7.2 eV up, which is the classical barrier to capture without light. Any error in DD-RSH-CAM's gap passes into these energies. This capture is at the level (0/−1), 7.99 eV above the valence-band top and 1.25 eV below the conduction-band bottom. That isn't among the levels above, since the state at a charge of 0 misses being stable by 0.06 eV where it comes nearest. In that state, with one unpaired electron and 36% of the atoms' spin on one Ga, it has 4 O at 2.00 Å, where Mg had 4 O at 1.95 Å.", "No starting structure put a second electron into the first one's distortion, so a state with two may lie lower than any here, which would deepen its level or add one.", "In our tests on oxides of Zn, Cd or main-group metals, DD-RSH-CAM's gap was usually wider than the measured one, in nine of them by 0.7 eV on average. So this gap may be too wide, and levels may lie nearer one edge or both than is given."]}, "run_times": ["HSE06 single point, with a search for lower states, in our DFT code, 2 runs (84 atoms): 107 to 163 s each on 8 vCPUs (AMD EPYC).", "HSE06 relaxation, with a search for lower states, in our DFT code, 5 runs (84 atoms): 75 to 712 s each on 8 vCPUs (AMD EPYC, Intel Xeon).", "HSE06 band edges of the host in our DFT code (14 atoms): 12 s on 16 vCPUs (AMD EPYC).", "HSE06 relaxation of the host's own cell in our DFT code (14 atoms): 20 s on 8 vCPUs (AMD EPYC).", "HSE06 band edges of the host in our DFT code (14 atoms): 80 s on 8 vCPUs (Intel Xeon).", "DD-RSH-CAM single point, with a search for lower states, in our DFT code, 2 runs (84 atoms): 335 to 1,069 s each on 8 vCPUs (AMD EPYC, Intel Xeon).", "DD-RSH-CAM relaxation, with a search for lower states, in our DFT code, 5 runs (84 atoms): 305 to 1,417 s each on 8 vCPUs (AMD EPYC, Intel Xeon).", "DD-RSH-CAM band edges of the host in our DFT code (14 atoms): 18 s on 16 vCPUs (AMD EPYC).", "DD-RSH-CAM relaxation of the host's own cell in our DFT code (14 atoms): 108 s on 8 vCPUs (Intel Xeon).", "DD-RSH-CAM band edges of the host in our DFT code (14 atoms): 52 s on 8 vCPUs (AMD EPYC).", "HSE06 single point of a reference in our DFT code, 2 runs (2 to 4 atoms): 24 to 37 s each on 8 vCPUs (AMD EPYC).", "r²SCAN single point, with a search for lower states, in our DFT code, 3 runs (84 atoms): 34 to 115 s each on 8 vCPUs (AMD EPYC, Intel Xeon).", "r²SCAN single point of a reference in our DFT code, 2 runs (2 to 4 atoms): 4 s each on 8 vCPUs (AMD EPYC)."]}